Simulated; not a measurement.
{"formula": "Pd6Au5Sb", "space_group": "Immm", "property": "electric field gradients and quadrupole couplings", "method": {"name": "r²SCAN", "program": "our DFT code", "known_error": "These runs use's own PAW data, which differ from the ground state's."}, "notes": ["The gradients are for atoms at rest. Vzz is the tensor's principal value of largest size. A coupling is the size of eQVzz/h, for the isotope's tabulated quadrupole moment Q (Stone, IAEA, INDC(NDS)-0833, 2021). A site's number counts its element's sites in the structure's order.", "Spin–orbit coupling is left out, which can move the gradients at and beside Au and Sb. In our tests it moved some heavy elements' by next to nothing, and Bi's in Bi₂Se₃ by over half."], "caution": "Some of these results are doubtful; see the notes after them.", "values": {"sites": {"Pd1": {"Vzz_1e21_V_per_m2": -4.75, "asymmetry": 0.09, "isotope": "105Pd", "quadrupole_coupling_size_MHz": 75.8, "highest_NQR_line_MHz": 22.7}, "Pd2": {"Vzz_1e21_V_per_m2": 4.87, "asymmetry": 0.05, "isotope": "105Pd", "quadrupole_coupling_size_MHz": 77.7, "highest_NQR_line_MHz": 23.3}, "Au1": {"Vzz_1e21_V_per_m2": -4.48, "asymmetry": 0.31, "Vzz_axis": "along c", "isotope": "197Au", "quadrupole_coupling_size_MHz": 59.3, "highest_NQR_line_MHz": 30.1}, "Au2": {"Vzz_1e21_V_per_m2": 2.13, "asymmetry": 0.27, "Vzz_axis": "along b", "isotope": "197Au", "quadrupole_coupling_size_MHz": 28.1, "highest_NQR_line_MHz": 14.2}, "Au3": {"Vzz_1e21_V_per_m2": 5.33, "asymmetry": 0.38, "Vzz_axis": "along c", "isotope": "197Au", "quadrupole_coupling_size_MHz": 70.5, "highest_NQR_line_MHz": 36.1}, "Sb": {"Vzz_1e21_V_per_m2": -9.54, "asymmetry": 0.58, "isotope": "121Sb", "quadrupole_coupling_size_MHz": 125, "highest_NQR_line_MHz": 35.5}}}, "structure": {"cell": {"a": 4.301, "b": 7.267, "c": 12.67}, "sites": [["Pd", "4g", 0, 0.2728, 0], ["Pd", "8l", 0, 0.2372, 0.3401], ["Au", "2b", 0, 0.5, 0.5], ["Au", "4i", 0, 0, 0.16], ["Au", "4j", 0.5, 0, 0.3149], ["Sb", "2c", 0.5, 0.5, 0]], "relaxed_in": "r²SCAN", "starting_structure": "a calculated one from the Alexandria database"}, "ground_state": {"method": "r²SCAN", "program": "our DFT code", "energy_above_hull_meV_per_atom": 0, "magnetic_order": "none"}, "notes_on_the_results": {"notes": ["By Löwdin's projections in our DFT code, Au1's d orbitals hold 9.75 electrons, and dxy + dx²−y² − (dxz + dyz)/2 − dz² is 0.00, with z along the axis of Vzz; Au2's d orbitals hold 9.77 electrons, and dxy + dx²−y² − (dxz + dyz)/2 − dz² is 0.00, with z along the axis of Vzz; Au3's d orbitals hold 9.75 electrons, and dxy + dx²−y² − (dxz + dyz)/2 − dz² is +0.01, with z along the axis of Vzz. These counts move charge from anions to cations, so they compare only between sites with like neighbours, and to about 0.03 electron. A positive imbalance makes Vzz more positive, but uneven p orbitals, which aren't counted, often outweigh it.", "The gradient at Pd1 and Pd2 is what is left of large parts that cancel. In our repeats of gradients over 0.3 × 10²¹ V/m² that passed our other checks, our DFT code's and VASP's sizes differed by over a quarter at 3 of 36 sites of Pd.", "The gradient at Au1, Au2 and Au3 is less sure than the known error says. Those of linear gold(I) were 11 to 38% too small, and those of square-planar gold(III) up to 1.9 mm/s off, most of all where the measured one is near zero.", "At Pd1, Pd2 and Sb, a coarser mesh of k-points may change the gradient by up to a quarter, or by 0.04 × 10²¹ V/m² where it is small."]}, "run_times": {"this_property": ["Our DFT code, r²SCAN single point with electric field gradients (12 atoms, 960 k-points): 2.5 min on 4 vCPUs (Intel Xeon).", "Our DFT code, r²SCAN single point with electric field gradients on a coarser k-mesh as a check (12 atoms, 480 k-points): 49 s on 4 vCPUs (Intel Xeon).", "Our DFT code, r²SCAN single point (12 atoms, 480 k-points): 22 s on 16 vCPUs (AMD EPYC).", "Together these used 19 vCPU-minutes."]}}